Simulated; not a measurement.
{"material": "amorphous B₄₈Al₂₉P₁₄Si₉ oxide", "family": "silicate glasses and oxynitrides", "design": {"base": "B", "second": "Si", "second_percent": 9, "third": "Al", "third_percent": 29, "fourth": "P", "fourth_percent": 14, "nitrogen": 0}, "nominal_atomic_percent": {"Al": 10.8, "B": 17.88, "O": 62.76, "P": 5.21, "Si": 3.35}, "method": "One cell of this glass, which learned potentials quenched from the melt and DFT then relaxed. One cell's values scatter about the glass's. Springs kept the hot anions from pairing. So fast a quench leaves more disorder than a real glass has, and the composition may really crystallise or unmix. VASP then calculated the cells in r²SCAN+rVV10 at one k-point, without spin. A learned potential proposes how the ions follow a strain or a field, and directions in which it slides are pinned. That can leave one cell's modulus a fifth too high. The moduli are Voigt's averages, an upper bound. Neighbours are counted within 1.32 times the cation's usual distance to its three nearest anions, and their means are over the cations. The mean bond length averages each kind of bond's median. The formation energy is from the elements' crystals and molecules, with no correction. The electrons' responses are plain r²SCAN's. The spectrum is of independent electrons on a finer mesh, with the empty bands raised by HSE06's shift. Tauc's line is fitted where α is 30,000 to 200,000 per cm, and no gap is given where it ends well below the cells' lowest transitions. The index is at 633 nm, from ε∞ in a finite field, with that spectrum's dispersion.", "check_against_measurements": {"summary": "Against measurements on dense films and bulk glasses of oxides and oxynitrides, this method's mean error, and its root-mean-square error in a change, were: density 1% low and 5% (45 cases); Young's modulus 18% low and 21% (29 cases); index 1% high and 3% (34 cases); dielectric constant κ 3% low and 37% (76 cases); Tauc gap 13% low and 23% (31 cases, and 1 with no value). Over amorphous materials of all sorts, they were 1% high and 2% for 50 bond lengths, and 1% high and 13% for 53 coordination numbers. No formation energy or thermal conductivity was compared.", "properties": {"density": {"bar": "met", "least_change_taken_as_resolved": "12%"}, "Young's modulus": {"bar": "missed, with an error in a change of 21% (23% among films), against a bar of 11% and 64% for predicting no change", "least_change_taken_as_resolved": "26%"}, "refractive index": {"bar": "missed, with an error in a change of 4.1% among films, against a bar of 3.5% and 19% for predicting no change", "least_change_taken_as_resolved": "7%"}, "dielectric constant κ": {"bar": "missed, with an error in a change of 37% (45% among films), against a bar of 15% and 90% for predicting no change", "least_change_taken_as_resolved": "57%"}, "Tauc gap": {"bar": "missed, with an error in a change of 23%, against a bar of 9% and 39% for predicting no change", "least_change_taken_as_resolved": "26%"}, "mean bond length": {"bar": "missed, with an error in a change of 2.7% among films, against a bar of 2% and 22% for predicting no change", "least_change_taken_as_resolved": "4%"}, "mean coordination number": {"bar": "missed, with an error in a change of 13% (15% among films), against a bar of 10% and 69% for predicting no change", "least_change_taken_as_resolved": "17%"}}}, "atoms_in_the_cell": {"Al": 11, "B": 18, "O": 64, "P": 5, "Si": 4}, "density_g_per_cm3": 2.174, "youngs_modulus_gpa": 45.755, "mean_coordination": 3.579, "mean_bond_length_angstrom": 1.548, "formation_energy_ev_per_atom": -2.74, "static_dielectric_constant": 4.205, "refractive_index": 1.486, "tauc_gap_ev": 7.381, "bulk_modulus_gpa": 32.259, "shear_modulus_gpa": 18.105, "electronic_dielectric_constant": 2.185, "hse06_gap_between_levels_at_gamma_ev": 6.49, "failures": [], "structure_from_the_learned_potential": {"cubic_cell_side_angstrom": 11.043, "positions_angstrom": {"Al": [[7.285, 0.943, 1.956], [9.579, 6.665, 9.102], [2.272, 4.152, 3.207], [5.36, 10.96, 4.122], [4.304, 4.825, 8.891], [4.429, 10.964, 8.498], [3.703, 7.836, 0.652], [0.564, 2.528, 7.696], [1.73, 0.311, 9.52], [4.703, 2.373, 2.118], [6.255, 9.09, 6.67]], "B": [[3.285, 1.933, 4.524], [2.946, 7.326, 9.007], [8.179, 2.827, 10.846], [1.442, 7.649, 2.338], [8.905, 7.881, 4.747], [6.841, 4.141, 7.627], [1.889, 3.703, 5.695], [3.671, 0.48, 0.323], [7.636, 2.001, 8.593], [10.062, 3.914, 9.6], [1.403, 9.673, 5.578], [10.867, 9.129, 1.414], [0.154, 2.147, 2.91], [9.19, 2.884, 1.904], [3.351, 2.339, 8.185], [10.378, 4.481, 3.132], [3.669, 9.664, 6.107], [10.937, 6.804, 3.914]], "O": [[6.239, 7.325, 6.595], [0.955, 0.743, 10.979], [10.361, 5.163, 9.241], [2.946, 10.901, 1.314], [6.94, 11.043, 5.026], [3.951, 4.452, 10.588], [8.372, 6.794, 5.395], [7.981, 2.45, 1.201], [0.946, 10.73, 4.892], [4.972, 9.617, 5.573], [9.716, 9.414, 0.759], [7.292, 8.539, 1.175], [6.647, 10.876, 0.785], [2.474, 2.399, 5.511], [10.911, 1.198, 6.827], [9.191, 4.043, 2.59], [10.138, 1.971, 1.94], [4.689, 6.384, 0.943], [1.332, 1.52, 2.501], [10.548, 2.807, 9.037], [2.012, 7.729, 8.008], [8.075, 8.955, 4.448], [2.846, 4.876, 1.739], [3.325, 3.662, 8.08], [4.388, 1.57, 0.587], [8.833, 7.197, 10.557], [0.958, 3.827, 6.642], [7.416, 2.202, 9.951], [10.607, 7.943, 8.472], [8.291, 6.593, 7.894], [8.37, 11.042, 2.985], [0.574, 9.096, 6.547], [7.129, 4.949, 6.468], [10.31, 5.609, 3.853], [3.457, 2.746, 3.36], [0.298, 7.863, 1.542], [1.174, 6.985, 3.524], [0.499, 10.148, 2.015], [2.056, 1.688, 8.423], [2.67, 7.969, 2.007], [4.48, 1.592, 8.115], [10.179, 7.895, 4.315], [2.811, 7.868, 10.226], [7.928, 0.738, 8.21], [3.447, 10.089, 7.365], [7.935, 9.373, 7.144], [9.14, 3.733, 10.689], [2.657, 9.208, 5.322], [5.919, 1.391, 2.942], [0.985, 9.931, 8.865], [7.569, 2.981, 7.658], [5.736, 9.72, 2.834], [10.742, 1.905, 4.236], [3.472, 11.023, 10.033], [5.187, 4.009, 1.675], [5.925, 10.035, 8.298], [3.939, 0.771, 4.615], [8.079, 9.637, 9.852], [9.432, 10.881, 5.243], [0.491, 3.74, 2.907], [5.984, 4.545, 8.533], [2.235, 4.681, 4.827], [4.946, 9.087, 0.526], [3.878, 6.463, 8.613]], "P": [[6.116, 9.545, 1.361], [7.481, 6.442, 6.64], [4.192, 4.945, 0.957], [0.804, 8.675, 8.031], [8.229, 10.526, 4.412]], "Si": [[7.601, 10.232, 8.457], [1.375, 0.318, 1.425], [8.508, 8.645, 0.025], [10.833, 0.744, 5.328]]}}, "structure_relaxed_by_dft": {"cubic_cell_side_angstrom": 11.083, "positions_angstrom": {"Al": [[7.31, 0.942, 1.965], [9.598, 6.712, 9.149], [2.282, 4.153, 3.206], [5.379, 10.983, 4.132], [4.305, 4.83, 8.918], [4.436, 10.985, 8.534], [3.732, 7.858, 0.645], [0.572, 2.52, 7.726], [1.732, 0.301, 9.56], [4.725, 2.38, 2.127], [6.277, 9.145, 6.694]], "B": [[3.31, 1.929, 4.531], [2.958, 7.336, 9.021], [8.206, 2.832, 10.889], [1.447, 7.677, 2.315], [8.975, 7.923, 4.785], [6.864, 4.181, 7.654], [1.909, 3.701, 5.709], [3.676, 0.477, 0.328], [7.638, 2.025, 8.631], [10.098, 3.933, 9.632], [1.397, 9.704, 5.613], [10.893, 9.177, 1.421], [0.166, 2.145, 2.926], [9.234, 2.878, 1.905], [3.358, 2.328, 8.215], [10.424, 4.493, 3.131], [3.679, 9.691, 6.128], [10.988, 6.818, 3.909]], "O": [[6.291, 7.383, 6.604], [0.967, 0.733, 11.024], [10.357, 5.195, 9.276], [2.95, 10.929, 1.317], [6.96, 11.057, 5.034], [3.967, 4.488, 10.621], [8.462, 6.857, 5.485], [8.029, 2.431, 1.202], [0.923, 10.751, 4.917], [4.987, 9.655, 5.588], [9.734, 9.47, 0.776], [7.311, 8.593, 1.175], [6.653, 10.922, 0.795], [2.507, 2.394, 5.528], [10.953, 1.199, 6.85], [9.238, 4.049, 2.576], [10.184, 1.965, 1.956], [4.694, 6.397, 0.961], [1.345, 1.521, 2.507], [10.6, 2.834, 9.06], [1.994, 7.754, 8.048], [8.148, 8.996, 4.456], [2.86, 4.877, 1.739], [3.329, 3.653, 8.118], [4.388, 1.571, 0.605], [8.873, 7.244, 10.616], [0.976, 3.807, 6.659], [7.42, 2.239, 9.99], [10.641, 7.981, 8.521], [8.287, 6.665, 7.974], [8.39, 0.002, 2.998], [0.572, 9.14, 6.599], [7.197, 5.011, 6.516], [10.347, 5.627, 3.845], [3.474, 2.75, 3.364], [0.293, 7.909, 1.534], [1.181, 6.99, 3.49], [0.491, 10.194, 2.027], [2.056, 1.674, 8.458], [2.673, 8.01, 1.975], [4.481, 1.571, 8.138], [10.247, 7.913, 4.335], [2.869, 7.891, 10.241], [7.937, 0.757, 8.263], [3.467, 10.105, 7.396], [7.955, 9.44, 7.166], [9.192, 3.715, 10.734], [2.654, 9.244, 5.353], [5.938, 1.387, 2.945], [0.998, 9.954, 8.909], [7.576, 3.005, 7.689], [5.756, 9.752, 2.838], [10.793, 1.905, 4.25], [3.481, 11.062, 10.072], [5.196, 4.015, 1.66], [5.944, 10.079, 8.325], [3.955, 0.757, 4.607], [8.098, 9.677, 9.887], [9.448, 10.95, 5.256], [0.501, 3.745, 2.92], [5.981, 4.58, 8.539], [2.247, 4.678, 4.831], [4.966, 9.117, 0.539], [3.858, 6.454, 8.595]], "P": [[6.133, 9.587, 1.366], [7.531, 6.505, 6.693], [4.2, 4.958, 0.956], [0.797, 8.706, 8.075], [8.259, 10.565, 4.423]], "Si": [[7.621, 10.284, 8.492], [1.382, 0.313, 1.436], [8.534, 8.696, 0.031], [10.864, 0.746, 5.349]]}}, "run_times": ["melt and quench on the learned potential PET-MAD-S 1.6 (with VASP's single points, to correct its pressure), 6 runs (99 to 102 atoms): 4,581 to 6,626 s each on 4 vCPUs (AMD EPYC).", "r²SCAN+rVV10 relaxation in VASP, 6 runs (99 to 102 atoms): 341 to 1,201 s each on 16 vCPUs (AMD EPYC).", "r²SCAN response to a field in VASP, 4 runs (99 to 102 atoms): 1,216 to 1,888 s each on 16 vCPUs (AMD EPYC).", "r²SCAN+rVV10 force constants in VASP, 4 runs (99 to 102 atoms): 540 to 930 s each on 16 vCPUs (AMD EPYC).", "r²SCAN+rVV10 elastic constants in VASP, 6 runs (99 to 102 atoms): 780 to 1,186 s each on 16 vCPUs (AMD EPYC).", "HSE06 levels in VASP, 4 runs (99 to 102 atoms): 108 to 184 s each on 16 vCPUs (AMD EPYC).", "r²SCAN optical spectrum in VASP, 4 runs (99 to 102 atoms): 421 to 562 s each on 16 vCPUs (AMD EPYC, Intel Xeon).", "r²SCAN response to a field in VASP (again, by damped steps, as the Born charges had missed their sum rule) (99 atoms): 1,932 s on 16 vCPUs (AMD EPYC)."]}